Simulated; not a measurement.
{"formula": "Sc8AsSe3S4", "space_group": "R-3m", "property": "orbital make-up of the electronic states", "method": {"name": "r²SCAN, with Löwdin's projections of the states", "program": "our DFT code", "known_error": "In our tests on 61 crystals, our DFT code and VASP agreed within 0.05 eV on a centre and 1 point on a share nine times in ten, but another choice of orbitals often changes a share by 10 to 60% of itself, and typically moves a centre by 0.1 eV, or by 0.3 for an early metal's d and 0.7 for a metal's p."}, "notes": ["Our DFT code projects the states on free atoms' orbitals, made orthogonal by Löwdin's method, and our own script averages over energy, so counts and shares are approximate.", "A shell's centre is the mean energy of the middle 80% of its filled states, over all its element's atoms, and its marks are the means around their 10% and 90% points. Its count includes its share of the bonds, so a formally empty shell has one too.", "Energies are from the Fermi level, and states are counted down to −17 eV. A shell may have gaps between its marks, so its centre is a mean and needn't be a level. Weight in a distant band can pull a mark far out, and the centre too.", "Densities of states are of both spins, and are converged to about 5%, except beside narrow peaks and in dips. Those at the Fermi level are averaged over about 0.1 eV, so beside a steep edge they take in its tail.", "The rest of the states lies in shells that aren't named, such as most elements' outer s, or in no orbital, as between the atoms. Most metals' empty p shells aren't projected on, so their neighbours' counts and shares take in part of that weight.", "The d shell of Sc is wide enough to take in part of the neighbours' states, so its weight in the filled states and at the Fermi level can be too high.", "These states are calculated without spin–orbit coupling, which would split Se 4p."], "structure": {"cell": {"a": 7.538, "c": 18.553}, "sites": [["Sc", "6c", 0, 0, 0.2403], ["Sc", "18h", 0.1614, 0.8386, 0.0898], ["As", "3a", 0, 0, 0], ["Se", "9e", 0.5, 0, 0], ["S", "3b", 0, 0, 0.5], ["S", "9d", 0.5, 0, 0.5]], "relaxed_in": "r²SCAN", "starting_structure": "a calculated one from the Alexandria database"}, "values": {"filled_shells": {"Sc 3d": {"electrons_per_atom": 2.0, "centre_eV": -3.4, "lower_mark_eV": null, "upper_mark_eV": -0.3}, "As 4s": {"electrons_per_atom": 1.6, "centre_eV": -11.74, "lower_mark_eV": -11.8, "upper_mark_eV": -10.9}, "As 4p": {"electrons_per_atom": 4.1, "centre_eV": -3.44, "lower_mark_eV": -5.6, "upper_mark_eV": -2.6}, "Se 4p": {"electrons_per_atom": 4.8, "centre_eV": -4.85, "lower_mark_eV": -6.5, "upper_mark_eV": -3.5}, "S 3p": {"electrons_per_atom": 4.7, "centre_eV": -5.75, "lower_mark_eV": -6.9, "upper_mark_eV": -4.5}}, "states_at_the_fermi_level_per_eV_per_atom": 0.5, "mean_states_per_eV_per_atom_in_ranges_from_the_fermi_level": {"−1.5 to 0 eV": 0.28, "−0.3 to 0 eV": 0.42, "0 to 0.3 eV": 0.52, "0 to 1.5 eV": 0.91}, "shares_at_the_fermi_level_percent": {"Sc 3d": 87, "Se 4p": 3, "S 3p": 2, "As 4p": 1, "the rest": 7}, "states_at_the_fermi_level_per_eV_per_atom_of_its_element": {"Sc 3d": 0.87, "As 4s": 0.004, "As 4p": 0.087, "Se 4p": 0.08, "S 3p": 0.043}}, "ground_state": {"method": "r²SCAN", "program": "our DFT code", "energy_above_hull_meV_per_atom": 32, "magnetic_order": "none"}, "notes_on_the_results": {"notes": ["Part of Sc 3d lies far down, among the s bands, which pull its lower mark down to −9.3 eV, so that isn't given as a value.", "Within 1.5 eV of the Fermi level the density of states, per eV and atom and averaged over about 0.1 eV, is highest (1.77) at the upper end of that range. Within 1.5 eV of the Fermi level it is lowest (0.087) at the lower end of that range."]}, "run_times": {"this_property": ["Our DFT code, r²SCAN single point with density of states (16 atoms, 6×6×6 k-mesh, 11×11×11 k-mesh for the density of states): 33 s on 16 vCPUs (AMD EPYC)."]}}